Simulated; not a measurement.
{"formula": "C10H14N4O2", "space_group": "Cc", "property": "spin–orbit splittings at the band edges", "method": {"name": "r²SCAN with spin–orbit coupling", "program": "dft", "known_error": "In our tests on 11 semiconductors with no atom heavier than tellurium, r²SCAN's split-off energies were typically 5% under the measured ones (in Carrier and Wei, arXiv:cond-mat/0403409), while its gaps are usually too narrow, and its spin splittings have had only one test against measurement (Sakano et al., arXiv:1205.3005)."}, "notes": ["The bands, and so the gap, were made self-consistent with spin–orbit coupling, with no atom moved.", "Coordinates of k are in the reciprocal axes of the conventional cell.", "The remaining notes are on the crystal's structure and ground state.", "In a crystal of molecules, the gap in r²SCAN+rVV10 was typically 35 to 45% narrower than by G₀W₀ in our tests."], "structure": {"cell": {"a": 5.197, "b": 22.596, "c": 8.751, "beta": 103.91}, "sites": [["C", "4a", 0, 0.0269, 0], ["C", "4a", -0.0099, 0.1005, 0.8], ["C", "4a", 0.093, 0.3701, 0.6387], ["C", "4a", 0.2011, 0.2593, 0.1067], ["C", "4a", 0.2281, 0.0528, 0.0913], ["C", "4a", 0.2194, 0.1267, 0.8918], ["C", "4a", 0.301, 0.1831, 0.3094], ["C", "4a", 0.3415, 0.1026, 0.0401], ["C", "4a", 0.3602, 0.098, 0.4817], ["C", "4a", 0.3816, 0.4491, 0.3537], ["H", "4a", 0.0416, 0.2383, 0.0185], ["H", "4a", 0.1154, 0.2866, 0.184], ["H", "4a", 0.1818, 0.074, 0.4216], ["H", "4a", 0.2564, 0.2883, 0.6864], ["H", "4a", 0.2652, 0.3833, 0.595], ["H", "4a", 0.2034, 0.4692, 0.2822], ["H", "4a", 0.319, 0.2865, 0.0466], ["H", "4a", 0.3271, 0.3701, 0.8549], ["H", "4a", 0.3221, 0.034, 0.205], ["H", "4a", 0.3201, 0.1234, 0.5793], ["H", "4a", 0.4452, 0.1941, 0.9211], ["H", "4a", 0.4158, 0.4883, 0.043], ["H", "4a", 0.3995, 0.3796, 0.1872], ["H", "4a", 0.5149, 0.0656, 0.5265], ["O", "4a", 0.0947, 0.1956, 0.3518], ["O", "4a", 0.3166, 0.1747, 0.8322], ["N", "4a", 0.0784, 0.3052, 0.626], ["N", "4a", 0.1481, 0.3886, 0.8024], ["N", "4a", 0.3795, 0.2159, 0.1982], ["N", "4a", 0.4571, 0.1368, 0.3758]], "relaxed_in": "r²SCAN+rVV10", "starting_structure": "a measured one from the Crystallography Open Database"}, "values": {"r²SCAN_gap_without_the_coupling_eV": 3.74, "r²SCAN_gap_with_the_coupling_eV": 3.74, "valence_top_at": "near k = (0.47, 0.97, −0.42)", "conduction_bottom_at": "near k = (0.5, 0.17, 0)", "valence_spin_splitting_meV": 1, "conduction_spin_splitting_meV": 0, "conduction_spin_splitting_coefficient_α_eV_Å": "under 0.05"}, "ground_state": {"method": "r²SCAN+rVV10", "program": "dft", "energy_above_hull_meV_per_atom": 237, "magnetic_order": "none"}, "notes_on_the_results": {"notes": ["Without the coupling, neither edge is a threefold level that lies clear of the other bands, so no split-off energy is given.", "Spins at the valence edge: the band's two branches lie within 1 meV of each other. The edge lies 0.146 Å⁻¹ from the zone-boundary point k = (0.5, 0.5, −0.5), where time reversal makes them meet, and 5.0 meV higher than the band there. That is more than the splitting, so the edge has been moved by something else, and no linear coefficient describes it.", "Spins at the conduction edge: the band's two branches lie within 1 meV of each other. Near the zone-boundary point k = (0.5, 0.5, 0) they have no splitting that is linear in k, or one with a coefficient under 0.05 eV Å.", "The remaining notes are on the crystal's structure and ground state.", "Its volume ends 8% smaller than in the measured structure from which it began. The calculation leaves out thermal and zero-point expansion."]}, "run_times": {"this_property": ["r²SCAN single point, 2 runs (60 atoms): 11 s (20 k-points) and 30 s (108 k-points) on 16 vCPUs (AMD EPYC).", "r²SCAN single point with band energies, 3 runs (60 atoms, 20 k-points): from 21 s (bands at 34 k-points) to 36 s (bands at 84 k-points) on 16 vCPUs (AMD EPYC), summing to 88 s.", "r²SCAN+SOC single point with band energies (60 atoms, 20 k-points, with a search for the band edges over many further k-points): 1.9 min on 16 vCPUs (AMD EPYC).", "Together these used 64 vCPU-minutes."]}}